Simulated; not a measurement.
{"formula": "CuInZrSe3", "space_group": "Cmcm", "property": "point defect", "of": {"defect": "interstitial Se"}, "method": {"name": "r²SCAN supercell at one k-point, searched from several starting structures in PBEsol, corrected for its size, and set against HSE06's band edges", "program": "VASP 6.6.1, with our DFT code for the band edges and the permittivity, and pydefect 0.10.1 for the correction"}, "notes": ["Charges from 0 to −2 were calculated, in a supercell of 60 atoms whose images lie 10.1 Å apart. There, at one mean-value k-point, away from Γ, VASP relaxed nine defect structures with PBEsol, and then, with r²SCAN, the best at each charge that the defect held. A relaxation stops, often at its first step in the second functional, once it is predicted to gain under 4 meV more in the first or 8 meV in the second, and that gain is counted. One that runs out of steps may have up to 50 meV left. The size correction (after Kumagai and Oba) uses a static permittivity of 40 to 75 by axis, from our DFT code's perturbation theory with r²SCAN. That functional gives this crystal a direct gap of only 0.44 eV, so the permittivity is a rough one, from a coarse k-mesh that avoids the points of high symmetry.", "The remaining notes are on the crystal's structure and ground state.", "r²SCAN puts Cu's and Ag's filled d levels too high, so such a compound's gap is typically 0.6 to 1.1 eV too narrow, and can close."], "caution": "Some of these results are doubtful; see the notes after them.", "structure": {"cell": {"a": 3.845, "b": 14.425, "c": 10.137}, "sites": [["Cu", "4c", 0, 0.4647, 0.25], ["In", "4c", 0, 0.749, 0.25], ["Zr", "4a", 0, 0, 0], ["Se", "4c", 0, 0.0691, 0.25], ["Se", "8f", 0, 0.3716, 0.0532]], "relaxed_in": "r²SCAN", "starting_structure": "a calculated one from the Alexandria database"}, "values": {"host_band_gap_eV": 0.79, "stable_charges": [0, -2], "further_charges_may_be_stable": true, "transition_levels": [{"charges": "0/-2", "above_valence_band_eV": 0.77, "below_conduction_band_eV": 0.02}], "formation_energy_with_fermi_level_at_valence_band_top_eV": {"0": 2.35, "-1": 3.3, "-2": 3.9}, "formation_energy_with_fermi_level_in_mid_gap_eV": 2.35, "growth_for_these_energies": {"favours_the_defect": "most", "chemical_potentials_from_elements_at_0_K_eV": {"Se": -0.87}, "in_equilibrium_with": ["the phases into which the crystal would decompose, in its place", "elemental Cu", "solid InSe from the Materials Project", "solid CuInSe₂ from the Materials Project"]}, "opposite_growth": {"chemical_potentials_from_elements_at_0_K_eV": {"Se": -1.24}, "in_equilibrium_with": ["the phases into which the crystal would decompose, in its place", "elemental Cu", "solid InSe from the Materials Project", "solid Cu₇In₃ from the Materials Project"], "adds_to_formation_energy_eV": 0.36}, "capture_of_a_carrier": {"charge_before": -2, "captures": "hole", "zero_phonon_line_eV": 0.6, "relaxation_energy_eV": 0.42, "mean_phonon_energy_meV": 12, "huang_rhys_factor": null, "classical_barrier_to_nonradiative_capture_eV": 0.02, "emission_peak_if_radiative_eV": null, "emission_width_at_300_K_eV": null}}, "ground_state": {"method": "r²SCAN", "program": "our DFT code", "energy_above_hull_meV_per_atom": 51, "magnetic_order": "none"}, "notes_on_the_results": {"notes": ["Aligned by the mean electrostatic potential, HSE06's valence-band top lies 0.23 eV below r²SCAN's, and its conduction-band bottom 0.11 eV above r²SCAN's, whose gap is 0.44 eV with the supercell's settings. Unless it is said below, a deep level stays put while those edges move, so its depth changes by that edge's shift.", "The level (0/−2) takes more than one electron at once (negative U), and there the charge −1 lies 0.17 eV higher.", "At a charge of −2, it has 1 Zr at 2.77 Å, 3 In at 2.85 to 2.94 Å and 4 Se at 2.86 to 3.18 Å. At a charge of 0, it has 2 Se at 2.45 to 2.59 Å and 1 Zr at 2.56 Å, and one In atom has moved 0.7 Å away from it.", "These energies put the crystal 51 meV per atom above its competing phases of other formulas, so it is taken as level with them, which narrows the chemical potentials' range or fixes them. From its element at 0 K, whatever else that would form, it costs 0.87 eV less.", "At a charge of −2 the defect can capture a hole from the valence-band top, which frees 0.60 eV. The atoms then move, by 15.5 amu^½ Å in mass-weighted distance, and give 0.42 eV to phonons, so the emission peaks at 0.18 eV. Of that relaxation, 0.10 eV is the correction for the cell's size, mostly for the ions' polarisation beyond it. The motion and its forces are only those within the cell. By the forces that set off that motion, the phonons' mean energy is 12 meV, and so the Huang–Rhys factor is 35. That makes the band 0.16 eV wide at half its height in the cold, and 0.35 eV at 300 K. The two states' parabolas cross 0.02 eV up, which is the classical barrier to capture without light. Any error in HSE06's gap passes into these energies. This capture is at the level (−1/−2), 0.60 eV above the valence-band top and 0.19 eV below the conduction-band bottom. That isn't among the levels above, since the state at a charge of −1 misses being stable by 0.17 eV where it comes nearest. In that state, with one unpaired electron and 68% of the atoms' spin on one Se and two Zr, it has 1 Zr at 2.61 Å, 3 Se at 2.64 to 3.09 Å and 1 In at 3.01 Å. Stiff modes rule the phonons' mean energy, and far softer ones the atoms' motion, so that Huang–Rhys factor can't be trusted. By these energies so much of what the capture frees goes to phonons that it would hardly give light, so its peak and width are only for information. In our tests in GaN, this method's emission peaks were 0.15 to 0.9 eV too low.", "No run was made at a positive charge, since the search stops where PBEsol shows no level of the defect's own for more holes, so such a state isn't ruled out. That near the conduction-band bottom, and at so high a charge, (0/−2) may not lie in the gap at all, given the error of the correction for the cell's size. Not every starting structure settled in the search for a distortion that traps a hole at a charge of −2, so a lower state at a charge of −1 may have been missed.", "No growth is in equilibrium with so unstable a crystal. Its own atoms' chemical potentials are on average 0.05 eV higher than those that are used, and one element's may be many times that, which would shift the formation energies, but not the levels.", "The level (0/−2) lies inside r²SCAN's own conduction band, and would leave the gap if it moved with that edge to HSE06's. Each charge's spin was chosen at a k-point that splits degenerate levels, and in PBEsol unless another came close there, so a higher one may be the true one. Only its likeliest places were calculated, so a lower one may have been missed. Only the nearest neighbours are listed, so longer bonds may be left out."], "on_the_method": {"known_error": "This sort of defect wasn't checked systematically, but donors' levels deeper than 0.1 eV were 0.4 eV from measured ones on average, and anion vacancies' 0.6 eV; formation energies were 0.5 eV off for Schottky and Frenkel pairs, nearly all in halides, and a like calculation of neutral oxygen vacancies was 0.8 eV off."}}, "run_times": {"this_property": ["Our DFT code, r²SCAN single point, 2 runs (12 atoms): 12 s (48 k-points) and 21 s (144 k-points) on 4 vCPUs (AMD EPYC).", "Our DFT code, HSE06 single point with band energies (12 atoms, 81 k-points, bands at 4 k-points): 4.2 min on 16 vCPUs (AMD EPYC).", "Our DFT code, HSE06 single point (12 atoms, 81 k-points): 1.8 min on 16 vCPUs (AMD EPYC).", "Our DFT code, r²SCAN single point with band energies (12 atoms, 80 k-points, bands at 4 k-points): 17 s on 4 vCPUs (AMD EPYC).", "Our DFT code, r²SCAN DFPT permittivity and Born charges with their ground state (12 atoms, 48 k-points): 4.4 min on 16 vCPUs (AMD EPYC).", "Our DFT code, r²SCAN DFPT Γ-point phonons with their ground state (12 atoms, 48 k-points): 22 min on 16 vCPUs (AMD EPYC).", "pydefect, finite-size charge corrections, 8 runs: 2 to 3 s each on 4 vCPUs (AMD EPYC), summing to 18 s.", "Its runs, timed or not, include those on the perfect crystal, and any on an element, but not those behind its hull of competing phases."]}}